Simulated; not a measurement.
{"formula": "Ca3Al2Si2", "space_group": "Immm", "property": "surface energy and work function", "of": {"face": "(0 1 3)", "termination": "Ca, with Al at 0.54 Å beneath it as cut"}, "method": {"name": "r²SCAN on a slab", "program": "dft", "known_error": "In our r²SCAN tests, work functions were 0.2 eV too low on average and up to 0.7 (37 faces of 16 crystals), and five elements' mean surface energies within 21% of measurement; compounds' are untested."}, "notes": ["The surface stress is rough: in our test on one face of a metal, it went from 0.8 to 1.9 N/m with the mesh and the thickness.", "The cut breaks 12.8 Ca–Al (3.15 to 3.31 Å), 12.8 Ca–Ca (3.85 to 4.00 Å), 12.8 Ca–Si (3.16 to 3.50 Å) and 2.1 Al–Al (2.53 Å) bonds per nm², for the two new faces together.", "The slab is bare and stoichiometric. A learned potential (PET-OMat) chose its cut and starting positions, from which r²SCAN relaxed it. A reconstruction may have been missed, and no other thickness was tried."], "values": {"surface_energy_J_per_m2": 0.96, "work_function_eV": 2.64, "tensile_surface_stress_averaged_over_directions_N_per_m": 0.1, "outer_atoms_move_out_from_slab_middle_A": {"Ca": -0.35}}, "structure": {"cell": {"a": 4.084, "b": 4.547, "c": 18.457}, "sites": [["Ca", "2a", 0, 0, 0], ["Ca", "4j", 0.5, 0, 0.1864], ["Al", "4i", 0, 0, 0.4314], ["Si", "4j", 0.5, 0, 0.3562]], "relaxed_in": "r²SCAN", "starting_structure": "a measured one from the Crystallography Open Database", "slab": {"atoms": 28, "thickness_A": 14.6, "surface_cell": {"a": 4.08, "b": 11.66, "gamma": 79.9}}}, "ground_state": {"method": "r²SCAN", "program": "dft", "energy_above_hull_meV_per_atom": 6, "magnetic_order": "none"}, "run_times": {"this_property": ["The learned potential PET-OMat, first guess at the structure, which DFT may not use (7 atoms): 9 s on 4 vCPUs (AMD EPYC).", "The learned potential PET-OMat, screening and relaxations of candidate slabs, 3 runs (at most 112 atoms): from 30 s (1 face) to 2.3 min (13 faces) on 16 vCPUs, summing to 3.3 min.", "r²SCAN relaxation in a fixed cell (14 atoms, 72 k-points, cell with vacuum, 4 steps): 3 s on one H100 GPU.", "r²SCAN relaxation in a fixed cell, 3 runs (cell with vacuum): from 33 s (28 atoms, 36 k-points, 5 steps) to 95 s (56 atoms, 18 k-points, 6 steps) on 16 vCPUs, summing to 3.1 min.", "r²SCAN single point, 2 runs: 29 s (14 atoms, 168 k-points, cell with vacuum) and 44 s (7 atoms, 1,344 k-points) on 4 vCPUs (AMD EPYC).", "r²SCAN single point, 6 runs: from 24 s (7 atoms, 1,260 k-points) to 2.0 min (56 atoms, 42 k-points, cell with vacuum) on 16 vCPUs (Intel Xeon), summing to 6.6 min.", "Together these used 3.6 vCPU-hours and 3 s of an H100.", "These runs were for 4 cuts of its faces together."]}}